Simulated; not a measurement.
{"formula": "V2WCr", "space_group": "P4/mmm", "property": "relaxed structure and formation energy", "method": {"name": "r²SCAN", "program": "dft", "known_error": "On magnetic metals in our tests, it missed measured formation enthalpies by 0.08 eV per atom and volumes by 2% on average. Its competing phases and elements may have used any of our builds. Put on one zero, their energies agreed within 0.13 meV per atom in nine of ten, but about one magnetic run in fifty ended in another state."}, "notes": ["A learned potential took the relaxation's first steps, and DFT finished it. No distortion of lower symmetry was looked for, except any that an order of spins or orbitals brings, so the crystal may be unstable against one.", "The values with spin–orbit coupling rest on a further run, with no atom moved and the spins started along c. All the others leave it out.", "The hull is built from a list of measured and predicted phases of these elements, in the same method. Most of those were relaxed by a learned potential and then loosely by DFT, which in a few left the potential's cell as it was.", "In our tests the cohesive energies of 22 transition metals missed by 0.4 eV per atom on average, and a compound carries its elements' errors in proportion.", "The states at the Fermi level are averaged over about 0.1 eV.", "The formation energy is relative to bcc V, bcc W and antiferromagnetic bcc Cr.", "r²SCAN puts the magnetic metals Cr, Fe and Co too low in energy beside many of their compounds, so one that has been made can seem unstable, most of all where that element is among its competing phases. In our tests, the formation energies of CoSb, Co₂P, Zr₂Co, HfCo₂, FeGe, FeSi and Cr₃Si lay about 0.1 to 0.2 eV per atom above measured ones, but those of Pt's alloys with Cr or Fe (CrPt₃, FePt, FePt₃ and Fe₃Pt) lay about as far below.", "r²SCAN can give a metal moments that are too large, or that the real one lacks, and can choose the wrong order."], "values": {"formation_energy_eV_per_atom": -0.002, "energy_above_hull_meV_per_atom": 43, "cohesive_energy_eV_per_atom": 5.2, "band_gap_eV": 0.0, "states_at_fermi_level_per_eV_per_atom": 0.91, "unenhanced_sommerfeld_coefficient_mJ_per_K2_per_mol_of_atoms": 2.15, "density_g_per_cm3": 10.28, "volume_Å3_per_atom": 13.64, "magnetic_order": "antiferromagnetic", "kind_of_order_is_decided_in_this_method": true, "net_moment_μB_per_formula_unit": 0.0, "formation_energy_with_spin_orbit_eV_per_atom": 0.002, "band_gap_with_spin_orbit_eV": 0.0, "states_at_fermi_level_with_spin_orbit_per_eV_per_atom": 0.88, "dimensions_of_bonding": 3, "is_polar": false, "nearest_neighbours_Å": {"V–Cr": 2.58, "V–W": 2.64}, "neighbours": {"V": "4 Cr at 2.58 Å, 4 W at 2.64 Å and 6 V (1 at 2.92, 4 at 3.01 and 1 at 3.12 Å)", "W": "8 V at 2.64 Å, 4 W at 3.01 Å and 2 Cr at 3.02 Å", "Cr": "8 V at 2.58 Å, 4 Cr at 3.01 Å and 2 W at 3.02 Å"}, "lowest_mixture_of_other_formulas": [{"formula": "V2W", "space_group": "P-3m1", "share_of_atoms": 0.75, "formation_energy_eV_per_atom": -0.06, "structure_is_from": "Alexandria"}, {"formula": "Cr", "share_of_atoms": 0.25}], "energy_above_that_mixture_meV_per_atom": 43}, "structure": {"cell": {"a": 3.006, "c": 6.038}, "sites": [["V", "2g", 0, 0, 0.2584], ["W", "1c", 0.5, 0.5, 0], ["Cr", "1d", 0.5, 0.5, 0.5]], "relaxed_in": "r²SCAN", "before_relaxation": {"source": "a calculated one from the Alexandria database", "space_group": "P4/mmm", "cell": {"a": 3.006, "c": 6.017}, "sites": [["V", "2g", 0, 0, 0.2621], ["W", "1c", 0.5, 0.5, 0], ["Cr", "1d", 0.5, 0.5, 0.5]]}}, "notes_on_the_results": {"notes": ["Another structure of this formula, one built by analogy with a form of V₂WMo, in space group Fm-3m, lies 22 meV per atom above the crystal."]}, "run_times": {"relaxation_and_ground_state": ["The learned potential PET-OMat, first guess at the structure, which DFT may not use (4 atoms): 8 s on 4 vCPUs (Intel Xeon).", "r²SCAN single point, 10 runs (spin-polarised): from 15 s (4 atoms, 192 k-points) to 3.9 min (8 atoms, 288 k-points, light settings) on 4 vCPUs (Intel Xeon), summing to 18 min.", "r²SCAN relaxation (4 atoms, 648 k-points, spin-polarised, 6 steps): 23 s on 4 vCPUs (Intel Xeon).", "r²SCAN relaxation, 5 runs (spin-polarised): from 14 s (8 atoms, 288 k-points, 7 steps) to 50 s (8 atoms, 1,936 k-points, 6 steps) on 16 vCPUs (Intel Xeon), summing to 2.8 min.", "r²SCAN single point, 11 runs: from 6 s (4 atoms, 576 k-points, light settings) to 38 s (8 atoms, 768 k-points, spin-polarised) on 4 vCPUs (Intel Xeon), summing to 3.3 min.", "r²SCAN single point (8 atoms, 1,936 k-points, spin-polarised): 13 s on 16 vCPUs (AMD EPYC).", "r²SCAN single point with band energies (8 atoms, 1,936 k-points, bands at 207 k-points, spin-polarised): 15 s on 16 vCPUs (AMD EPYC).", "r²SCAN single point with density of states (8 atoms, 200 k-points, 1,600-point k-mesh for the density of states, spin-polarised): 16 s on 16 vCPUs (Intel Xeon).", "r²SCAN+SOC single point with density of states (8 atoms, 200 k-points, 1,600-point k-mesh for the density of states): 46 s on 16 vCPUs (Intel Xeon).", "Together these used 2.6 vCPU-hours."]}}